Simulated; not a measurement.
{"material": "amorphous SiO₂/largely crystalline HfO₂ with an oxide layer of 75% Ta and 25% Ga", "family": "dipole layers between amorphous silica and largely crystalline hafnia", "design": {"dopant": "Ga", "codopant": "Ta", "share": 75}, "added_cations_1e14_per_cm2": {"Ga": 1.81, "Ta": 5.44}, "method": "Learned potentials made this structure. NEP89 quenched the two films, and PET-MAD relaxed them, and then, with every mass set to 25 u, melted the middle of the stack at 5000 K, held it at 3200 K for 4.5 ps, cooled it to 1400 K in 9 ps and then to 100 K, and relaxed it. r²SCAN at 500 eV (PAW, Γ point, dipole correction) then relaxed it for up to 12 steps, towards 0.12 eV/Å. Atoms tagged 0 stayed where the potentials put them, and those tagged 2 moved as one body. The undoped stacks' and crystalline oxides' values were calculated beforehand in the DFT code, with the same PAW files. A threshold shift is the vacuum step of a blank, which is the same stack with a layer of HfO₂, less this stack's.", "check_against_measurements": "This method missed its check: for six elements, differences between mean shifts were 0.32 V off, where 0.25 was allowed and predicting no change gives 0.44. That supports a large change's direction, and not its size. The other quantities are unchecked. No measured shift was compared for Ga.", "limits": "There is no silicon channel, gate metal or fixed charge, and the layer was put at the interface by hand. The potentials have no explicit long-range electrostatics. PET-MAD's energies favour large dipoles more than r²SCAN's do, so it probably exaggerates differences between layers. The slab's free faces can set its gap. The melt's height is fixed by an assumed volume for each oxide, which the added thickness mostly repeats.", "note": "This is one small glass. Its step scatters from glass to glass by 0.6 to 1.2 V, depending on the layer, so only the mean of many is a prediction. A state's shares are as the DFT code divides it among the atoms, and another division would give other shares.", "zero_of_the_shifts": "The blank only adds HfO₂ to HfO₂, which should shift nothing, yet its vacuum step lies 0.26 ± 0.05 V from that of the stack with no layer, for an unknown cause. So the zero of these shifts is unsure by about that much, and those from the blank were mostly more negative than the measured ones. This layer's mean shift is negative from the blank and positive from the stack with no layer, so the calculation doesn't show which way it moves a threshold.", "threshold_shift_of_all_cells_V": {"mean": -0.124, "standard_error": 0.075, "cells": 127, "mean_from_the_stack_with_no_layer": 0.145}, "r2SCAN": {"vacuum_step_hafnia_less_silica_eV": -1.409, "slab_gap_eV": 3.71, "highest_filled_state_shares": {"Si": 0.01, "O": 0.95, "Hf": 0.04, "Ta": 0.01, "Ga": 0.0}, "lowest_empty_state_shares": {"Si": 0.02, "O": 0.34, "Hf": 0.04, "Ta": 0.6, "Ga": 0.01}, "threshold_shift_V": -0.117, "largest_force_left_eV_per_angstrom": 0.291, "dopants": {"Ga": {"effective_coordination_number": 4.06, "oxygen_bond_angstrom": 1.874, "share_of_its_oxygens_on_Si": 0.78, "share_of_its_oxygens_on_Hf": 0.22}, "Ta": {"effective_coordination_number": 5.17, "oxygen_bond_angstrom": 1.941, "share_of_its_oxygens_on_Si": 0.32, "share_of_its_oxygens_on_Hf": 0.54}}, "Si_O_Si_bridges": 40, "oxygens_on_one_Si": 15, "O_O_bonds": 0}, "structure_from_the_learned_potentials": {"cell_angstrom": [10.5, 10.5, 30.0], "elements": "Si Si O O Si O Si O Si Si O O O O O O Si O O Si O O Si O O O O O Si O O O O Si O O Si Si O O Si O Si Si O O Si Si O O O O O O Si O O O O O O O Si O O Si O Si Si O O Si O O O Hf Hf O Hf Hf O Hf Hf O O O O O O Hf O O O O O O O O O Hf Hf O O O Hf Hf O O O Hf O O O O Hf O Hf O O Hf Hf O Hf Hf Hf Hf O O O O O Hf O Hf O O O O O Hf O O O Hf Ta O O O O Ta Ga Ta O O Ga Ta Ta O O O O O O O O O O Ta O O", "tags": "10101111000111100010000110110000000110011110001110101001110001100001000111221222111212212211122122212112111212222121112212112121112222112121112211111111111111111111111111", "positions_angstrom": [[9.731, 3.944, 12.054], [3.743, 7.962, 6.455], [6.343, 6.479, 13.391], [6.683, 7.696, 8.35], [9.576, 6.416, 12.294], [1.288, 7.903, 9.747], [7.144, 10.373, 12.219], [2.702, 5.619, 9.469], [7.82, 4.75, 7.508], [2.595, 2.684, 7.785], [5.491, 1.182, 6.622], [3.397, 0.076, 13.126], [6.088, 4.138, 12.347], [6.005, 0.836, 12.917], [6.522, 10.073, 10.702], [7.615, 5.301, 9.027], [2.109, 6.927, 8.765], [10.08, 1.79, 8.621], [6.288, 6.476, 10.848], [6.416, 6.373, 9.235], [4.412, 10.348, 8.584], [3.906, 3.559, 8.104], [4.159, 0.345, 7.047], [9.795, 9.636, 10.51], [2.862, 10.427, 19.605], [9.396, 4.462, 7.345], [4.007, 2.574, 12.916], [4.353, 0.994, 10.876], [6.806, 7.455, 6.738], [1.114, 6.364, 7.633], [6.284, 1.548, 9.118], [2.072, 2.208, 9.221], [2.573, 7.153, 5.603], [4.028, 4.717, 9.225], [5.128, 5.672, 8.572], [10.23, 3.409, 10.63], [10.197, 8.269, 9.852], [6.64, 1.864, 7.553], [7.368, 5.939, 6.483], [3.898, 5.055, 13.502], [9.388, 9.911, 16.731], [0.167, 5.22, 12.502], [2.548, 9.24, 13.505], [9.496, 8.738, 6.81], [3.752, 9.564, 6.155], [1.523, 3.654, 7.111], [4.436, 1.071, 12.488], [0.559, 2.1, 9.912], [4.19, 4.179, 10.758], [0.493, 5.216, 5.415], [8.376, 5.176, 11.954], [6.892, 3.44, 7.276], [8.397, 10.348, 17.945], [9.544, 8.254, 8.372], [1.056, 6.641, 6.041], [9.616, 7.116, 10.871], [1.002, 9.401, 13.041], [0.804, 1.228, 11.218], [3.296, 7.754, 8.02], [2.926, 1.389, 6.894], [8.011, 1.134, 7.155], [9.481, 3.302, 15.928], [4.454, 3.999, 12.351], [10.473, 7.84, 5.858], [5.292, 7.533, 6.123], [9.605, 1.288, 7.127], [10.063, 10.273, 6.745], [5.389, 0.4, 9.806], [0.107, 3.94, 6.407], [7.954, 8.522, 6.268], [10.096, 2.412, 6.019], [6.758, 5.569, 12.111], [8.512, 8.821, 15.837], [3.892, 5.645, 19.466], [1.921, 3.994, 22.768], [8.64, 0.493, 24.15], [6.984, 9.342, 19.045], [4.639, 7.499, 22.574], [3.394, 0.495, 24.159], [6.055, 2.245, 23.049], [0.427, 9.212, 20.852], [9.551, 7.462, 20.468], [1.966, 1.878, 19.376], [9.891, 3.997, 22.563], [0.08, 4.827, 18.589], [9.89, 0.496, 22.567], [4.69, 2.248, 24.526], [0.45, 0.475, 19.073], [4.64, 0.499, 22.571], [0.807, 5.745, 23.049], [2.288, 5.221, 17.204], [8.727, 5.484, 20.567], [8.709, 2.618, 20.179], [9.889, 7.496, 22.564], [1.92, 7.497, 22.769], [4.437, 3.446, 16.164], [9.938, 2.248, 24.524], [7.498, 9.246, 24.573], [7.497, 5.741, 24.578], [4.647, 7.365, 20.259], [6.055, 9.245, 23.051], [9.19, 3.014, 13.229], [3.274, 2.114, 21.051], [2.247, 2.246, 24.585], [5.406, 1.988, 17.321], [9.579, 0.589, 20.478], [2.066, 3.985, 19.886], [2.248, 9.246, 24.584], [4.698, 0.256, 16.671], [3.392, 7.495, 24.161], [7.169, 0.495, 22.758], [4.64, 4.003, 22.574], [1.92, 0.495, 22.771], [3.883, 2.163, 18.717], [0.807, 2.245, 23.053], [5.88, 2.442, 20.965], [4.139, 8.877, 16.431], [1.629, 4.054, 15.104], [9.939, 9.242, 24.524], [8.644, 7.492, 24.15], [7.232, 4.082, 20.033], [7.496, 2.243, 24.572], [4.617, 0.693, 20.425], [1.919, 5.964, 19.176], [0.806, 9.244, 23.052], [10.309, 4.062, 20.448], [7.17, 3.995, 22.759], [2.72, 7.755, 20.1], [5.91, 5.568, 20.896], [7.329, 6.435, 15.951], [7.166, 7.493, 22.766], [3.392, 3.995, 24.16], [9.938, 5.743, 24.521], [8.643, 3.993, 24.148], [0.699, 5.894, 20.963], [0.29, 9.359, 17.247], [4.689, 5.746, 24.535], [5.638, 9.278, 20.835], [2.246, 5.746, 24.58], [4.255, 3.773, 20.295], [5.748, 3.651, 18.788], [5.424, 8.135, 18.505], [4.691, 9.248, 24.53], [6.052, 5.743, 23.057], [0.556, 4.145, 16.744], [7.235, 8.983, 13.028], [6.058, 0.646, 18.938], [0.408, 7.454, 18.975], [2.677, 8.438, 17.718], [8.612, 2.08, 14.89], [4.528, 7.01, 13.869], [3.32, 4.765, 15.58], [8.605, 0.547, 12.589], [7.922, 4.662, 18.16], [10.354, 10.42, 12.036], [7.456, 7.896, 14.572], [1.436, 9.153, 18.909], [9.52, 0.611, 15.587], [3.342, 7.937, 12.883], [3.978, 6.549, 15.617], [9.026, 7.131, 13.587], [5.638, 8.36, 15.03], [8.243, 7.535, 18.715], [7.01, 2.09, 15.771], [0.548, 2.148, 20.951], [10.068, 5.879, 16.388], [1.163, 2.626, 17.632], [8.5, 6.174, 17.346], [8.402, 9.365, 20.538], [2.75, 9.124, 15.109]]}, "structure_after_r2SCAN": {"cell_angstrom": [10.5, 10.5, 30.0], "elements": "Si Si O O Si O Si O Si Si O O O O O O Si O O Si O O Si O O O O O Si O O O O Si O O Si Si O O Si O Si Si O O Si Si O O O O O O Si O O O O O O O Si O O Si O Si Si O O Si O O O Hf Hf O Hf Hf O Hf Hf O O O O O O Hf O O O O O O O O O Hf Hf O O O Hf Hf O O O Hf O O O O Hf O Hf O O Hf Hf O Hf Hf Hf Hf O O O O O Hf O Hf O O O O O Hf O O O Hf Ta O O O O Ta Ga Ta O O Ga Ta Ta O O O O O O O O O O Ta O O", "tags": "10101111000111100010000110110000000110011110001110101001110001100001000111221222111212212211122122212112111212222121112212112121112222112121112211111111111111111111111111", "positions_angstrom": [[9.811, 4.018, 11.872], [3.743, 7.962, 6.455], [6.421, 6.344, 13.347], [6.683, 7.696, 8.35], [9.656, 6.47, 12.263], [1.307, 7.947, 9.718], [7.102, 10.215, 12.173], [2.716, 5.634, 9.504], [7.82, 4.75, 7.508], [2.595, 2.684, 7.785], [5.491, 1.182, 6.622], [3.235, 0.134, 13.068], [6.227, 4.047, 12.171], [5.934, 0.593, 12.911], [6.544, 10.035, 10.629], [7.615, 5.301, 9.027], [2.109, 6.927, 8.765], [10.08, 1.79, 8.621], [6.283, 6.475, 10.84], [6.416, 6.373, 9.235], [4.412, 10.348, 8.584], [3.906, 3.559, 8.104], [4.159, 0.345, 7.047], [9.807, 9.735, 10.407], [2.97, 10.196, 18.959], [9.396, 4.462, 7.345], [4.156, 2.535, 12.885], [4.36, 0.943, 10.861], [6.806, 7.455, 6.738], [1.114, 6.364, 7.633], [6.284, 1.548, 9.118], [2.072, 2.208, 9.221], [2.573, 7.153, 5.603], [4.028, 4.717, 9.225], [5.128, 5.672, 8.572], [10.344, 3.581, 10.428], [10.224, 8.327, 9.826], [6.64, 1.864, 7.553], [7.368, 5.939, 6.483], [3.984, 5.061, 13.181], [9.466, 9.897, 16.466], [0.239, 5.262, 12.412], [2.556, 9.167, 13.309], [9.496, 8.738, 6.81], [3.752, 9.564, 6.155], [1.523, 3.654, 7.111], [4.412, 0.993, 12.469], [0.56, 2.165, 9.878], [4.253, 4.036, 10.653], [0.493, 5.216, 5.415], [8.463, 5.242, 11.857], [6.892, 3.44, 7.276], [8.67, 10.377, 17.83], [9.544, 8.254, 8.372], [1.056, 6.641, 6.041], [9.649, 7.216, 10.87], [1.007, 9.261, 12.814], [0.698, 1.371, 11.257], [3.296, 7.754, 8.02], [2.926, 1.389, 6.894], [8.011, 1.134, 7.155], [9.534, 3.103, 15.402], [4.595, 3.904, 12.204], [10.473, 7.84, 5.858], [5.292, 7.533, 6.123], [9.605, 1.288, 7.127], [10.063, 10.273, 6.745], [5.401, 0.383, 9.784], [0.107, 3.94, 6.407], [7.954, 8.522, 6.268], [10.096, 2.412, 6.019], [6.838, 5.52, 12.03], [8.296, 8.96, 15.765], [3.894, 5.503, 18.947], [1.944, 3.822, 22.196], [8.663, 0.321, 23.578], [7.046, 9.16, 18.593], [4.662, 7.327, 22.002], [3.417, 0.323, 23.587], [6.078, 2.073, 22.477], [0.472, 8.985, 20.271], [9.536, 7.321, 19.97], [2.013, 1.712, 18.798], [9.914, 3.826, 21.991], [0.018, 4.684, 17.984], [9.913, 0.324, 21.995], [4.713, 2.077, 23.954], [0.581, 0.284, 18.573], [4.662, 0.327, 21.999], [0.83, 5.573, 22.477], [2.318, 5.014, 16.711], [8.765, 5.319, 19.932], [8.735, 2.437, 19.633], [9.911, 7.325, 21.992], [1.943, 7.325, 22.197], [4.54, 3.314, 15.714], [9.961, 2.076, 23.951], [7.521, 9.074, 24.001], [7.52, 5.569, 24.006], [4.64, 7.192, 19.756], [6.077, 9.073, 22.479], [9.199, 2.952, 12.855], [3.289, 1.935, 20.498], [2.27, 2.074, 24.013], [5.458, 1.798, 16.812], [9.561, 0.47, 19.826], [2.056, 3.826, 19.286], [2.271, 9.074, 24.012], [4.649, 0.102, 16.253], [3.415, 7.324, 23.589], [7.192, 0.323, 22.186], [4.663, 3.831, 22.002], [1.942, 0.324, 22.199], [3.957, 1.976, 18.225], [0.83, 2.073, 22.481], [5.906, 2.268, 20.399], [4.144, 8.665, 16.199], [1.776, 3.853, 14.57], [9.962, 9.07, 23.952], [8.666, 7.32, 23.578], [7.253, 3.892, 19.486], [7.519, 2.071, 24.0], [4.66, 0.54, 19.855], [1.941, 5.855, 18.585], [0.829, 9.073, 22.48], [10.377, 3.89, 19.87], [7.193, 3.824, 22.187], [2.717, 7.585, 19.693], [5.936, 5.413, 20.342], [7.615, 6.349, 15.777], [7.189, 7.321, 22.194], [3.415, 3.823, 23.588], [9.961, 5.571, 23.948], [8.666, 3.821, 23.576], [0.726, 5.709, 20.399], [0.333, 9.153, 16.805], [4.712, 5.574, 23.963], [5.689, 9.104, 20.284], [2.269, 5.574, 24.008], [4.258, 3.62, 19.748], [5.744, 3.529, 18.266], [5.398, 8.028, 18.001], [4.714, 9.076, 23.958], [6.075, 5.571, 22.485], [0.607, 3.937, 16.099], [7.29, 8.788, 12.826], [6.151, 0.47, 18.401], [0.323, 7.229, 18.423], [2.626, 7.922, 17.334], [8.634, 1.815, 14.406], [4.6, 7.014, 13.615], [3.42, 4.636, 15.165], [8.544, 0.472, 12.648], [7.966, 4.371, 17.611], [10.394, 10.419, 11.955], [7.505, 7.8, 14.497], [1.463, 8.938, 18.46], [9.666, 0.505, 15.277], [3.487, 8.002, 12.591], [4.037, 6.442, 15.309], [9.149, 7.17, 13.576], [5.665, 8.267, 14.832], [8.217, 7.394, 18.287], [7.076, 1.832, 15.35], [0.573, 1.979, 20.364], [10.181, 5.663, 15.807], [1.184, 2.459, 17.106], [8.836, 5.889, 17.131], [8.41, 9.198, 20.122], [2.726, 8.913, 14.882]]}, "run_times": ["melt and quench of 2 cells with the learned potential PET-MAD, 64 runs (170 atoms): 2,412 to 5,219 s each on 4 vCPUs (AMD EPYC, Intel Xeon).", "r²SCAN relaxation, 128 runs (170 atoms): 120 to 754 s each on 16 vCPUs (AMD EPYC, Intel Xeon).", "HSE06 single point, 4 runs (170 atoms): 473 to 785 s each on 16 vCPUs (AMD EPYC, Intel Xeon)."]}